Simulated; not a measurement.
{"formula": "Sr2Pt4CuSn3", "space_group": "P-4m2", "property": "Bader charges", "method": {"name": "r²SCAN, with Bader's analysis of the density", "program": "our DFT code", "known_error": "In our tests on over 100 crystals, our DFT code's and VASP's mean charges of an element differed by 0.01 e in the median, and by about 0.3 e at most, in perchlorates, where our DFT code's match a calculation with all the electrons."}, "notes": ["Sites are numbered by element in the order of the structure's list, and are given only where an element's atoms differ by 0.05 e or more.", "A Bader charge is not an oxidation state: in a salt it's usually smaller, and in an alloy it also counts how the atoms share the space.", "Our own script averages the atoms' charges, and gives any maximum of the density on a bond between two like atoms of a non-metal or metalloid to those atoms.", "Electrons between the atoms, as in an electride, count as an atom's unless the density has a maximum there.", "The values leave out spin–orbit coupling."], "values": {"mean_charges_e": {"Sr": 1.45, "Pt": -1.17, "Cu": 0.12, "Sn": 0.55}, "charges_of_unlike_sites_e": {"Pt1": -1.02, "Pt2": -1.02, "Pt3": -1.32, "Sn1": 0.51, "Sn2": 0.57}, "mean_basin_volumes_Å3": {"Sr": 18.8, "Pt": 26.6, "Cu": 15.5, "Sn": 20.6}}, "structure": {"cell": {"a": 4.539, "c": 10.741}, "sites": [["Sr", "2g", 0, 0.5, 0.2563], ["Pt", "1a", 0, 0, 0], ["Pt", "1b", 0.5, 0.5, 0], ["Pt", "2g", 0, 0.5, 0.6256], ["Cu", "1c", 0.5, 0.5, 0.5], ["Sn", "1d", 0, 0, 0.5], ["Sn", "2g", 0, 0.5, 0.8706]], "relaxed_in": "r²SCAN", "starting_structure": "a calculated one from the Alexandria database"}, "ground_state": {"method": "r²SCAN", "program": "our DFT code", "energy_above_hull_meV_per_atom": 44, "magnetic_order": "none"}, "run_times": {"this_property": ["Our DFT code, r²SCAN single point with Bader charges (10 atoms, 384 k-points): 44 s on 4 vCPUs (AMD EPYC)."]}}